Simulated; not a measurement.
{"formula": "K2BaPuO6", "space_group": "P2_1/c", "property": "magnetic ground state among collinear orders", "method": {"name": "r²SCAN", "program": "dft", "known_error": "On compounds of Ce, Yb and the actinides in our tests, it told rightly whether a magnet has a net moment or is an antiferromagnet in 29 of 41, and gave moments to 30 of 43 that have no magnetic order."}, "notes": ["The moments are spins alone, and a site's is that within a sphere whose radius is about 0.4 of its atom's shortest bond.", "The values leave out spin–orbit coupling.", "The ground state's two gaps alone don't show whether spin–orbit coupling has inverted the bands.", "With spin–orbit coupling a gap in r²SCAN is usually too narrow, unless the bands are inverted, so it needn't be nearer the real one than the gap without."], "caution": "Some of these results are doubtful; see the notes after them.", "structure": {"cell": {"a": 6.288, "b": 6.365, "c": 10.839, "beta": 125.2}, "sites": [["K", "4e", 0.2541, 0.033, 0.7465], ["Ba", "2a", 0, 0, 0], ["Pu", "2d", 0.5, 0, 0.5], ["O", "4e", 0.2046, 0.0373, 0.2891], ["O", "4e", 0.2819, 0.6758, 0.0336], ["O", "4e", 0.3793, 0.2462, 0.5529]], "relaxed_in": "r²SCAN", "starting_structure": "a calculated one from the Alexandria database"}, "values": {"magnetic_order": "ferrimagnetic", "kind_of_order_is_decided_in_this_method": true, "net_moment_μB_per_formula_unit": 0.0, "site_moments_μB": {"Pu": 0.07}, "list_of_orders": [{"order": "weak moments", "energy_meV_per_magnetic_atom": 0}, {"order": "no moments", "energy_meV_per_magnetic_atom": 13.8}]}, "ground_state": {"method": "r²SCAN", "program": "dft", "energy_above_hull_meV_per_atom": 99}, "notes_on_the_results": {"notes": ["By their coarse meshes of k-points, the list's energies can be several meV off.", "The sites' moments are cancelled by an opposed spin that is spread over the other atoms and between them.", "This is the lowest state found from two collinear starts. The list's distances and energies, per Pu, are from rougher runs with fewer k-points, on the structure relaxed from parallel spins. With the two compared states relaxed and with the full k-points, the best other state whose large spins aren't parallel, which has no moments, lies 8.6 meV per Pu higher.", "Where a spin is spread over several atoms, as here, the gap in r²SCAN was typically about half of HSE06's in our tests."]}}